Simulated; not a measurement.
{"material": "amorphous Al₆₄Si₂₉Mg₇ oxide", "family": "silicate glasses and oxynitrides", "design": {"base": "Al", "second": "Mg", "second_percent": 7, "third": "Si", "third_percent": 29, "fourth": null, "fourth_percent": 0, "nitrogen": 0}, "nominal_atomic_percent": {"Al": 24.52, "Mg": 2.68, "O": 61.69, "Si": 11.11}, "method": "One cell of this glass, which learned potentials quenched from the melt and DFT then relaxed. One cell's values scatter about the glass's. Springs kept the hot anions from pairing. So fast a quench leaves more disorder than a real glass has, and the composition may really crystallise or unmix. VASP then calculated the cells in r²SCAN+rVV10 at one k-point, without spin. A learned potential proposes how the ions follow a strain or a field, and directions in which it slides are pinned. That can leave one cell's modulus a fifth too high. The moduli are Voigt's averages, an upper bound. Neighbours are counted within 1.32 times the cation's usual distance to its three nearest anions, and their means are over the cations. The mean bond length averages each kind of bond's median. The formation energy is from the elements' crystals and molecules, with no correction. The electrons' responses are plain r²SCAN's. The spectrum is of independent electrons on a finer mesh, with the empty bands raised by HSE06's shift. Tauc's line is fitted where α is 30,000 to 200,000 per cm, and no gap is given where it ends well below the cells' lowest transitions. The index is at 633 nm, from ε∞ in a finite field, with that spectrum's dispersion.", "check_against_measurements": {"summary": "Against measurements on dense films and bulk glasses of oxides and oxynitrides, this method's mean error, and its root-mean-square error in a change, were: density 1% low and 5% (45 cases); Young's modulus 18% low and 21% (29 cases); index 1% high and 3% (34 cases); dielectric constant κ 3% low and 37% (76 cases); Tauc gap 13% low and 23% (31 cases, and 1 with no value). Over amorphous materials of all sorts, they were 1% high and 2% for 50 bond lengths, and 1% high and 13% for 53 coordination numbers. No formation energy or thermal conductivity was compared.", "properties": {"density": {"bar": "met", "least_change_taken_as_resolved": "12%"}, "Young's modulus": {"bar": "missed, with an error in a change of 21% (23% among films), against a bar of 11% and 64% for predicting no change", "least_change_taken_as_resolved": "26%"}, "refractive index": {"bar": "missed, with an error in a change of 4.1% among films, against a bar of 3.5% and 19% for predicting no change", "least_change_taken_as_resolved": "7%"}, "dielectric constant κ": {"bar": "missed, with an error in a change of 37% (45% among films), against a bar of 15% and 90% for predicting no change", "least_change_taken_as_resolved": "57%"}, "Tauc gap": {"bar": "missed, with an error in a change of 23%, against a bar of 9% and 39% for predicting no change", "least_change_taken_as_resolved": "26%"}, "mean bond length": {"bar": "missed, with an error in a change of 2.7% among films, against a bar of 2% and 22% for predicting no change", "least_change_taken_as_resolved": "4%"}, "mean coordination number": {"bar": "missed, with an error in a change of 13% (15% among films), against a bar of 10% and 69% for predicting no change", "least_change_taken_as_resolved": "17%"}}}, "atoms_in_the_cell": {"Al": 24, "Mg": 3, "O": 61, "Si": 11}, "density_g_per_cm3": 2.697, "youngs_modulus_gpa": 104.713, "mean_coordination": 4.289, "mean_bond_length_angstrom": 1.769, "formation_energy_ev_per_atom": -3.091, "bulk_modulus_gpa": 77.195, "shear_modulus_gpa": 41.098, "failures": [], "structure_from_the_learned_potential": {"cubic_cell_side_angstrom": 10.763, "positions_angstrom": {"Al": [[9.271, 5.699, 6.536], [1.684, 6.617, 1.373], [1.513, 2.022, 0.74], [1.438, 0.975, 3.86], [7.022, 7.154, 0.356], [2.419, 9.162, 5.261], [9.297, 1.381, 10.485], [0.751, 7.918, 8.037], [3.14, 6.136, 4.188], [2.431, 3.732, 5.513], [1.891, 3.82, 2.608], [7.214, 4.799, 2.285], [5.895, 5.087, 9.924], [0.585, 6.687, 5.265], [8.723, 2.101, 7.356], [8.58, 4.083, 9.085], [1.644, 9.793, 1.666], [0.452, 10.695, 7.014], [6.666, 1.551, 5.931], [9.353, 9.329, 0.563], [7.284, 10.132, 3.793], [0.952, 10.513, 9.769], [9.619, 1.145, 4.944], [4.455, 0.348, 3.977]], "Mg": [[8.086, 10.394, 8.294], [9.457, 6.228, 3.179], [6.737, 4.394, 6.95]], "O": [[0.44, 3.283, 1.658], [6.105, 3.917, 3.173], [0.201, 9.562, 8.529], [7.389, 6.461, 2.894], [9.249, 5.212, 10.149], [4.463, 10.071, 2.566], [2.606, 10.483, 10.49], [10.247, 7.777, 4.174], [5.866, 3.138, 5.731], [8.692, 7.671, 0.092], [8.89, 4.341, 2.53], [2.823, 10.751, 4.518], [1.815, 5.346, 5.444], [6.947, 10.628, 2.141], [9.998, 1.891, 3.395], [0.303, 9.624, 0.477], [8.902, 4.066, 7.292], [2.49, 7.587, 7.968], [9.552, 0.554, 7.171], [4.719, 6.755, 3.517], [1.537, 0.85, 8.176], [7.364, 8.732, 7.89], [6.044, 8.201, 1.482], [3.878, 9.071, 6.191], [10.587, 6.828, 6.938], [6.408, 6.798, 9.478], [2.17, 5.529, 2.756], [2.275, 8.188, 1.654], [10.616, 6.465, 1.376], [0.648, 9.994, 3.305], [7.543, 6.221, 6.994], [0.522, 0.966, 5.44], [8.317, 2.129, 5.538], [4.332, 9.279, 8.77], [0.223, 7.159, 9.577], [1.86, 0.853, 2.031], [7.093, 1.289, 7.584], [2.141, 7.56, 4.589], [0.297, 1.275, 10.492], [2.86, 3.249, 1.187], [4.008, 1.197, 8.856], [3.935, 4.463, 4.694], [1.839, 2.833, 4.063], [9.02, 2.406, 9.113], [2.106, 5.514, 0.063], [2.201, 2.969, 9.636], [6.122, 0.34, 4.792], [8.65, 10.532, 10.244], [8.767, 2.273, 1.077], [2.805, 2.878, 6.987], [4.347, 4.457, 9.963], [0.997, 9.206, 6.263], [5.118, 7.15, 7.382], [9.085, 9.083, 2.266], [8.973, 10.274, 4.449], [6.656, 5.415, 0.722], [5.269, 10.463, 0.038], [6.629, 8.579, 4.116], [4.407, 2.061, 3.792], [6.844, 4.155, 8.867], [9.892, 5.479, 4.937]], "Si": [[9.661, 2.932, 2.22], [9.995, 6.551, 10.618], [3.883, 8.257, 7.565], [10.01, 9.236, 3.571], [6.089, 7.451, 3.161], [2.912, 4.19, 10.553], [4.05, 10.545, 9.707], [5.103, 3.396, 4.273], [2.673, 2.005, 8.322], [6.664, 7.348, 7.863], [5.651, 9.94, 1.512]]}}, "structure_relaxed_by_dft": {"cubic_cell_side_angstrom": 10.728, "positions_angstrom": {"Al": [[9.242, 5.673, 6.5], [1.687, 6.609, 1.37], [1.523, 2.018, 0.719], [1.421, 0.989, 3.846], [7.002, 7.116, 0.363], [2.407, 9.14, 5.243], [9.255, 1.373, 10.462], [0.741, 7.902, 7.996], [3.13, 6.124, 4.174], [2.417, 3.729, 5.5], [1.895, 3.812, 2.602], [7.205, 4.773, 2.269], [5.875, 5.061, 9.878], [0.584, 6.673, 5.247], [8.682, 2.097, 7.335], [8.565, 4.066, 9.055], [1.654, 9.769, 1.666], [0.446, 10.662, 6.994], [6.619, 1.531, 5.925], [9.321, 9.288, 0.566], [7.259, 10.1, 3.793], [0.937, 10.472, 9.748], [9.588, 1.142, 4.958], [4.428, 0.344, 3.958]], "Mg": [[8.065, 10.36, 8.271], [9.44, 6.211, 3.155], [6.703, 4.374, 6.913]], "O": [[0.449, 3.274, 1.648], [6.116, 3.911, 3.195], [0.172, 9.538, 8.505], [7.38, 6.448, 2.845], [9.232, 5.179, 10.136], [4.433, 10.026, 2.556], [2.597, 10.455, 10.453], [10.212, 7.756, 4.169], [5.811, 3.109, 5.727], [8.664, 7.641, 0.091], [8.881, 4.331, 2.529], [2.804, 10.725, 4.508], [1.81, 5.341, 5.438], [6.918, 10.612, 2.148], [9.985, 1.874, 3.398], [0.302, 9.586, 0.491], [8.89, 4.046, 7.263], [2.475, 7.554, 7.927], [9.512, 0.556, 7.12], [4.708, 6.722, 3.5], [1.526, 0.84, 8.157], [7.344, 8.705, 7.858], [6.027, 8.18, 1.474], [3.872, 9.056, 6.17], [10.538, 6.81, 6.914], [6.403, 6.769, 9.441], [2.164, 5.52, 2.746], [2.3, 8.172, 1.628], [10.59, 6.459, 1.379], [0.645, 9.968, 3.291], [7.523, 6.193, 6.955], [0.531, 0.969, 5.436], [8.263, 2.124, 5.516], [4.325, 9.233, 8.749], [0.228, 7.147, 9.541], [1.857, 0.861, 2.022], [7.059, 1.278, 7.575], [2.134, 7.547, 4.565], [0.284, 1.266, 10.466], [2.874, 3.247, 1.19], [4.004, 1.193, 8.817], [3.912, 4.451, 4.664], [1.824, 2.831, 4.056], [8.993, 2.389, 9.085], [2.09, 5.5, 0.062], [2.18, 2.935, 9.63], [6.081, 0.326, 4.783], [8.609, 10.49, 10.22], [8.725, 2.259, 1.092], [2.794, 2.883, 6.975], [4.32, 4.445, 9.881], [0.991, 9.169, 6.255], [5.1, 7.111, 7.347], [9.039, 9.051, 2.264], [8.943, 10.245, 4.446], [6.62, 5.378, 0.715], [5.261, 10.447, 0.035], [6.617, 8.544, 4.113], [4.387, 2.051, 3.742], [6.831, 4.131, 8.827], [9.87, 5.452, 4.906]], "Si": [[9.643, 2.919, 2.222], [9.971, 6.532, 10.583], [3.872, 8.223, 7.535], [9.972, 9.212, 3.564], [6.076, 7.427, 3.143], [2.905, 4.178, 10.518], [4.042, 10.508, 9.673], [5.078, 3.379, 4.254], [2.66, 1.995, 8.298], [6.645, 7.318, 7.828], [5.63, 9.914, 1.509]]}}, "run_times": ["melt and quench on the learned potential PET-MAD-S 1.6 (with VASP's single points, to correct its pressure), 6 runs (97 to 99 atoms): 4,395 to 5,677 s each on 4 vCPUs (AMD EPYC).", "r²SCAN+rVV10 relaxation in VASP, 6 runs (97 to 99 atoms): 194 to 323 s each on 16 vCPUs (AMD EPYC, Intel Xeon).", "r²SCAN response to a field in VASP, 4 runs (97 to 99 atoms): 561 to 1,141 s each on 16 vCPUs (AMD EPYC).", "r²SCAN+rVV10 force constants in VASP, 4 runs (97 to 99 atoms): 345 to 651 s each on 16 vCPUs (AMD EPYC).", "r²SCAN+rVV10 elastic constants in VASP, 6 runs (97 to 99 atoms): 570 to 1,417 s each on 16 vCPUs (AMD EPYC, Intel Xeon).", "HSE06 levels in VASP, 4 runs (97 to 99 atoms): 108 to 166 s each on 16 vCPUs (AMD EPYC).", "r²SCAN optical spectrum in VASP, 4 runs (97 to 99 atoms): 327 to 593 s each on 16 vCPUs (AMD EPYC, Intel Xeon)."]}